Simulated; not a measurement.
{"title": "H₂S breaking the Si–O back bond of (*O)₂SiF₂, on amorphous SiO₂ with 4.1 OH per nm² (after 1 HF), at site 1", "sort": "cleavage of a back bond", "process": "chemical etching, by neutral molecules or atoms in a vacuum, with no ions, light or solvent", "equation": "(*O)₂SiF₂ + H₂S(g) → (*O)SiF₂(SH) + *OH", "notation": "A star marks an atom that is bound to the rest of the solid, a dot a dangling bond, and (g) one molecule or atom in the gas.", "surface": "amorphous SiO₂ with 4.1 OH per nm². On the reacting Si atom, F took the place of OH. The surface had already been through (*O)₃SiF + HF(g) → (*O)₂SiF₂ + *OH. Each earlier step gave the lowest such product that a search found, whatever its barrier. The values are those of this slab's site 1 alone, and a glass's other sites can differ widely, even with the same formula.", "molecules": ["H₂S, hydrogen sulfide"], "series": [{"series": "A molecule breaks one of a surface atom's bonds (the proton's relay: none; the surface: amorphous SiO₂ with 4.1 OH per nm²; the site: 1; the bond: to *O (a back bond); the atom's end groups: F₂; the atom's bonds to the solid: 2; the earlier steps: 1 × HF)", "what_changes": "the etchant", "here": "H₂S"}, {"series": "A molecule breaks one of a surface atom's bonds (the etchant: H₂S; the proton's relay: none; the atom's end groups: F₂; the atom's bonds to the solid: 2; the earlier steps: 1 × HF; the kind of bond: one to the solid)", "what_changes": "the surface and its site", "here": "amorphous SiO₂ with 4.1 OH per nm²; site 1; (*O)₂SiF₂; bond to *O (a back bond)"}, {"series": "A molecule breaks one of a surface atom's bonds (the etchant: H₂S; the proton's relay: none; the surface: amorphous SiO₂ with 4.1 OH per nm²; the site: 1; the atom's end groups at first: F; the kind of bond: one to the solid; the earlier steps' gas: HF)", "what_changes": "the number of earlier steps on that atom", "here": "1, (*O)₂SiF₂, bond to *O (a back bond)"}], "method": {"slab": "The slab was cut from a glass that the learned potential PET-MAD-S 1.6 quenched from the melt, and that r²SCAN+rVV10 relaxed to zero stress. Its lower part is held, and the cut bonds there are capped with H or OH. That potential chose which silanols to condense, and annealed the top, and r²SCAN+rVV10 then chose among several forms. For this record DFT relaxed all but the 34 held atoms of the slab's 102 (Si₂₉H₁₂O₅₉F₂), in a periodic cell of 12.05 by 12.04 Å at 91° (1.45 nm²) that is 25 Å high. The cell's sides and the held atoms' places were set beforehand, with our DFT code, another plane-wave PAW code.", "dft": "Plane-wave PAW DFT in VASP 6.6.1, with a cutoff of 500 eV, the Γ point alone, Gaussian smearing of 0.01 eV and a dipole correction. Each gas is one molecule in a box, at the same cutoff. The PAW datasets are VASP's F_GW_new, H_GW, O_GW_new, S_h and Si, whose projectors are applied in real space on slabs. Structures were converged on r²SCAN+rVV10's own forces, to 0.03 eV/Å unless a doubt says otherwise, by our optimiser, in which a learned potential only chooses the next point. Each energy is then a single point from a fresh start, with its total moment held at a whole number. Where a closed shell on a slab had orbitals that polarise easily, or a narrow gap, a start with opposed moments was tried too, and a triplet if that won, if the gap was narrow or, in r²SCAN+rVV10, if one atom had filled and empty levels close together. A molecule with a small gap was tried at other total moments. Other methods began from r²SCAN+rVV10's moments, and on a slab kept an open shell's total. The lowest state is given, and that search can miss a lower one. The values in HSE06-D3(BJ), rev-vdW-DF2 and RPBE are such single points on r²SCAN+rVV10's structures, and not those methods' own minima or saddles. RPBE has no dispersion term, so can put a state that dispersion binds, as it does a large adsorbed molecule, far too high. Short launches in RPBE start each run, seed its spins, and print the charges of r²SCAN+rVV10's orbitals, which they then hold still. Their energies and forces, of which VASP can warn, aren't used. HSE06's exact exchange is on VASP's coarser grid (PRECFOCK = Fast), which by an estimate puts about 1% of such cases off by 0.02 to 0.05 eV, or over 10% of a small value.", "search": "Paths were searched with the potential PET-MAD (PET-MAD-S 1.6, learned from r²SCAN without spin), with D3(BJ) added. From 2 choices of reacting atoms it relaxed 179 poses with the bonds half made, tried to climb from 26 of them to saddles, and drove the bonds from 16 other starts, and found 42 paths, repeats included. 7 of the lowest paths were then tried in DFT. The record gives one that runs downhill from the gas if there is one, and otherwise the lowest, preferring those without side reactions. Each saddle has a negative curvature in DFT, and was followed down on both sides. A lower path, or another reaction altogether, may exist. Any barrier between the gas and the path's start wasn't searched for in DFT. Beside those counts, a second search from 40 new starts, with another learned potential, offered DFT two further paths. The lowest product was also sought by a second search, from new starts.", "clusters": "A value “on a cluster” is the slab's in HSE06-D3(BJ), plus the named method's less HSE06-D3(BJ)'s on H6F2O2SSi2, which is cut from each structure around the reacting atoms, with H on its 4 cut bonds. A gas is its own cluster. Those runs are PySCF's, all-electron and scalar-relativistic (X2C), with density fitting and no counterpoise correction. The functionals are in x2c-TZVPPall with added diffuse functions, and the VV10 and rVV10 terms are evaluated on densities that were converged without them. CCSD(T) is on restricted Hartree–Fock orbitals in x2c-TZVPPall, with a frozen core, and without the empty natural orbitals that MP2 and HSE06 hardly fill. MP2 adds those orbitals and the step to x2c-QZVPPall with diffuse functions, without extrapolating. Whatever the cluster leaves out, such as most of a molecule's binding by dispersion, stays the hybrid's. As a test of the cut, the change from r²SCAN+rVV10 to HSE06-D3(BJ) in the barrier differs by 0.05 eV between cluster and slab, or 3% of that value. In six steps of deposition, ωB97M-V's values on a cluster lay a mean 0.07 eV (6%) from its values on the whole slab in our DFT code, mostly binding more, and 0.19 eV (25%) for one adsorption.", "zero_point_terms": "They are harmonic, from the vibrations of 9 atoms at and around the reacting bonds, with all the others held. DFT's are from central differences of 0.03 Å, which soften the turning of an X–H, so that a free H₂'s or HF's reads up to about 200i cm⁻¹. "}, "known_errors": ["Where 17 saddles from the same search were set against experiments, mostly for small molecules on silicon and metals, r²SCAN+rVV10's energy from the gas was off by 0.38 eV on average (70% of their mean size), and too low in 16. Against seven measured activation energies of eliminations from silanes, halodisilanes and germanes in the gas, r²SCAN+rVV10 with zero-point terms was off by 0.18 eV on average (8%), and missed our mark on the changes between like reactions (0.28 eV off, or about 100% of their mean size). On those molecules ωB97M-V (7%) and CCSD(T) (5%) met our marks. The highest step of one atom's removal didn't predict the measured activation energies of eight whole etches of Si and SiO₂, and missed our mark. Three of those, all by halogens or their atoms, had a stage for which no path to a stable product was found, and the other five were off by 0.8 eV on average (about 80%). These checks, and any counts of repeated searches, are from calculations in our DFT code, another code. The quickest 26 of 28 steps that were searched afresh in both codes had the same sort of outcome, though in one a search found only a part of the path. Their r²SCAN+rVV10 barriers and other energies differed by a mean 0.018 eV (under 2%), and by at most 0.05 eV but for two reaction energies (0.13 and 0.28 eV), whose searches probably found different products. The other 2 weren't compared.", "In a random 44 steps with a whole barrier, a harder search from another seed moved that by a mean 0.04 eV (3%), and lowered no highest saddle by over 0.05 eV, but in two it found only a barrier 0.3 or 0.5 eV (5 or 48%) higher. Of eight with a partial or stray path, it lowered one by 1.05 eV (75% of those barriers' mean). Of 11 with no barrier, it gave a saddle in one. ", "Energies are electronic ones, extrapolated to no smearing, with no zero-point, thermal or entropy terms and no spin–orbit coupling. They hold for this slab and coverage, and the slab's size wasn't varied for this case.", "A surface that earlier steps prepared may not be in its lowest form. "], "doubts": ["This is one patch of 1.5 nm² of one glass, whose sites differ from each other and from other patches'. It has strained small rings, and hollows about 5 Å deep."], "reacting_bonds": {"mechanism_searched": "The reacting Si atom gains SH, and the O atom from which it parts gains H.", "site_and_mechanism": "directly", "bonds_to_form": ["Si74–S103", "O77–H104"], "bonds_to_break": ["S103–H104", "Si74–O77"]}, "outcome": "One saddle was found on the path.", "values": [{"quantity": "barrier", "definition": "The energy of the saddle less that of the adsorbed complex. The path itself starts 0.05 eV above the latter, and no barrier between those two was calculated.", "eV": {"r²SCAN+rVV10": 1.66, "CCSD(T) on a cluster": 2.02, "HSE06-D3(BJ)": 1.74, "rev-vdW-DF2": 1.58, "RPBE": 1.83, "ωB97M-V on a cluster": 1.89}, "agreement": "The slab's 3 methods with dispersion span 0.16 eV, or 10% of r²SCAN+rVV10's value.", "zero_point_term_to_add_eV": {"r²SCAN+rVV10": -0.04}}, {"quantity": "saddle's energy from the gas", "definition": "The energy of the saddle less that of the reactants apart. It's negative where the saddle lies below the gas's level.", "eV": {"r²SCAN+rVV10": 1.26, "CCSD(T) on a cluster": 1.61, "HSE06-D3(BJ)": 1.3, "rev-vdW-DF2": 1.19, "RPBE": 1.73, "ωB97M-V on a cluster": 1.47}, "agreement": "The slab's 3 methods with dispersion agree on the sign, and span 0.11 eV, or 9% of r²SCAN+rVV10's value. RPBE, without dispersion, has the same sign as r²SCAN+rVV10.", "zero_point_term_to_add_eV": {"r²SCAN+rVV10": 0.01}}, {"quantity": "reverse barrier", "definition": "The energy of the saddle less that of the path's end.", "eV": {"r²SCAN+rVV10": 0.97, "CCSD(T) on a cluster": 1.2, "HSE06-D3(BJ)": 1.05, "rev-vdW-DF2": 0.96, "RPBE": 1.32, "ωB97M-V on a cluster": 1.14}, "agreement": "The slab's 3 methods with dispersion span 0.09 eV, or 9% of r²SCAN+rVV10's value.", "zero_point_term_to_add_eV": {"r²SCAN+rVV10": -0.1}}, {"quantity": "adsorption energy", "definition": "The energy of the adsorbed complex less that of the reactants apart. It's negative where the gas binds, before it reacts. Only places near the reacting sites were searched.", "eV": {"r²SCAN+rVV10": -0.4, "CCSD(T) on a cluster": -0.41, "HSE06-D3(BJ)": -0.44, "rev-vdW-DF2": -0.39, "RPBE": -0.1, "ωB97M-V on a cluster": -0.42}, "agreement": "The slab's 3 methods with dispersion agree on the sign, and span 0.05 eV, or 12% of r²SCAN+rVV10's value. RPBE, without dispersion, has the same sign as r²SCAN+rVV10.", "zero_point_term_to_add_eV": {"r²SCAN+rVV10": 0.06}}, {"quantity": "reaction energy", "definition": "The energy of the path's end less that of the reactants apart. It's negative where the step releases energy. The product is the minimum in which this path ends, and may not be the lowest.", "eV": {"r²SCAN+rVV10": 0.29, "CCSD(T) on a cluster": 0.41, "HSE06-D3(BJ)": 0.25, "rev-vdW-DF2": 0.23, "RPBE": 0.41, "ωB97M-V on a cluster": 0.32}, "agreement": "The slab's 3 methods with dispersion agree on the sign, and span 0.06 eV, or 21% of r²SCAN+rVV10's value. RPBE, without dispersion, has the same sign as r²SCAN+rVV10.", "zero_point_term_to_add_eV": {"r²SCAN+rVV10": 0.11}}, {"quantity": "reaction energy to the lowest product found", "definition": "The same equation's energy, to the lowest product of a separate search over sites and conformers, which a learned potential proposed and DFT relaxed. No path to that product was calculated. This case's series take this value. Its route or site: directly. In it Si74 is bonded to F100, F101, O78 and S103; O77 is bonded to H104 and Si69; S103 is bonded to H105 and Si74; H104 is bonded to O77.", "eV": {"r²SCAN+rVV10": 0.19, "HSE06-D3(BJ)": 0.14, "rev-vdW-DF2": 0.12, "RPBE": 0.3}, "agreement": "The slab's 3 methods with dispersion agree on the sign, and span 0.07 eV, or 37% of r²SCAN+rVV10's value. RPBE, without dispersion, has the same sign as r²SCAN+rVV10."}], "rate_constants": {"about": "log₁₀ of rates in s⁻¹ over one saddle at one site, by harmonic transition-state theory. Each takes its method's energies, and r²SCAN+rVV10's quantum vibrations of the atoms that the zero-point terms cover, with those under 50 cm⁻¹ raised to that. The spread is that of the methods with dispersion. It isn't the whole error, since tunnelling, other paths, anharmonic motion and the other atoms' entropy are left out. None is given where a barrier is too low for the theory, or from a molecule that the method binds by under 3kT. They haven't been checked against measurements, and aren't rates of growth or etching.", "tables": [{"of": "From the gas over the saddle. It's for a free site and an ideal gas at 1 Torr, and holds while adsorbed molecules mostly desorb again. None is given where they would mostly fill the site.", "rates": [{"celsius": 25, "log10_per_second": {"r²SCAN+rVV10": -19.6, "CCSD(T) on a cluster": -25.5, "HSE06-D3(BJ)": -20.4, "rev-vdW-DF2": -18.4, "RPBE": -27.6, "ωB97M-V on a cluster": -23.1}, "spread_in_decades": 7.1}, {"celsius": 250, "log10_per_second": {"r²SCAN+rVV10": -10.4, "CCSD(T) on a cluster": -13.8, "HSE06-D3(BJ)": -10.8, "rev-vdW-DF2": -9.8, "RPBE": -15.0, "ωB97M-V on a cluster": -12.4}, "spread_in_decades": 4.0}, {"celsius": 600, "log10_per_second": {"r²SCAN+rVV10": -5.4, "CCSD(T) on a cluster": -7.3, "HSE06-D3(BJ)": -5.6, "rev-vdW-DF2": -5.0, "RPBE": -8.1, "ωB97M-V on a cluster": -6.5}, "spread_in_decades": 2.3}]}, {"of": "From the adsorbed complex over the saddle. The molecule can desorb instead, so this doesn't rank gases by how readily they react.", "rates": [{"celsius": 25, "log10_per_second": {"r²SCAN+rVV10": -15.7, "CCSD(T) on a cluster": -21.8, "HSE06-D3(BJ)": -17.0, "rev-vdW-DF2": -14.3, "RPBE": null, "ωB97M-V on a cluster": -19.5}, "spread_in_decades": 7.5}, {"celsius": 250, "log10_per_second": {"r²SCAN+rVV10": -4.1, "CCSD(T) on a cluster": -7.6, "HSE06-D3(BJ)": -4.9, "rev-vdW-DF2": -3.3, "RPBE": null, "ωB97M-V on a cluster": -6.3}, "spread_in_decades": 4.3}, {"celsius": 600, "log10_per_second": {"r²SCAN+rVV10": 2.0, "CCSD(T) on a cluster": 0.0, "HSE06-D3(BJ)": 1.6, "rev-vdW-DF2": 2.5, "RPBE": null, "ωB97M-V on a cluster": 0.7}, "spread_in_decades": 2.5}]}, {"of": "Backwards from the path's end over the saddle.", "rates": [{"celsius": 25, "log10_per_second": {"r²SCAN+rVV10": -2.7, "CCSD(T) on a cluster": -6.6, "HSE06-D3(BJ)": -4.2, "rev-vdW-DF2": -2.7, "RPBE": -8.7, "ωB97M-V on a cluster": -5.7}, "spread_in_decades": 3.9}, {"celsius": 250, "log10_per_second": {"r²SCAN+rVV10": 3.5, "CCSD(T) on a cluster": 1.2, "HSE06-D3(BJ)": 2.6, "rev-vdW-DF2": 3.5, "RPBE": 0.1, "ωB97M-V on a cluster": 1.8}, "spread_in_decades": 2.3}, {"celsius": 600, "log10_per_second": {"r²SCAN+rVV10": 6.8, "CCSD(T) on a cluster": 5.4, "HSE06-D3(BJ)": 6.3, "rev-vdW-DF2": 6.8, "RPBE": 4.7, "ωB97M-V on a cluster": 5.8}, "spread_in_decades": 1.4}]}]}, "states": {"about": "All of these are r²SCAN+rVV10's, unless a key names another method. An atom's number is its place in the cell, and a bonded neighbour is any atom within about 1.3 times the sum of the covalent radii, which at a saddle can be a mere contact. Energies count from the surface before the step, with any arriving gas far away. An imaginary wavenumber is from DFT's curvature along a direction that the optimiser's model gave, so its size is roughly a lower limit. Stiff vibrations are the harmonic ones above 1300 cm⁻¹, of the atoms around the reacting bonds alone. A slab's gap and edges are those of the whole thin slab at its k-points, surface states and underside included, so they aren't the material's own. Where a molecule has no bound empty level, its LUMO is a state of its box. The dipole is the whole cell's, and is positive where its positive end is on top. Bader's charges are from VASP's smooth valence density, in basins that critic2 found, and in tests lay up to 0.23 e from those of our DFT code (about 6% of Si's, and 10% of H's). ", "in_order": [{"state": "the surface before the step", "is": "a minimum", "lengths_Å": {"Si74–O77": 1.61}, "bonded_neighbours_Å": {"Si74": "F100 1.57, F101 1.58, O78 1.60, O77 1.61", "O77": "Si74 1.61, Si69 1.62"}, "bader_charges_e": {"Si74": 3.27, "O77": -1.62}, "gap_eV": {"r²SCAN+rVV10": 6.33, "HSE06-D3(BJ)": 7.42}, "band_edges_from_the_vacuum_eV": {"r²SCAN+rVV10": {"highest_filled": -8.03, "lowest_empty": -1.7}, "HSE06-D3(BJ)": {"highest_filled": -8.96, "lowest_empty": -1.54}}, "dipole_e_Å": -0.29, "angles_deg": {"Si74–O77–Si69": 133}}, {"state": "the arriving gas", "is": "a molecule of H₂S", "lengths_Å": {"S103–H104": 1.34}, "stiff_vibrations_per_cm": [2692, 2705], "bonded_neighbours_Å": {"S103": "H104 1.34, H105 1.34", "H104": "S103 1.34"}, "bader_charges_e": {"S103": 0.12, "H104": -0.06}, "homo_lumo_gap_eV": {"r²SCAN+rVV10": 6.15, "HSE06-D3(BJ)": 6.45}}, {"state": "the adsorbed complex", "is": "a minimum off the path, the lowest that was found with the gas whole, which may lie at another site", "energy_eV": -0.4, "lengths_Å": {"S103–H104": 1.34, "S103–H93": 2.38, "H104–O80": 2.22}, "stiff_vibrations_per_cm": [2641, 2682], "bonded_neighbours_Å": {"O80": "Si75 1.63, Si79 1.66", "H93": "O92 0.97", "S103": "H105 1.34, H104 1.34", "H104": "S103 1.34"}, "bader_charges_e": {"O80": -1.62, "H93": 0.67, "S103": 0.04, "H104": 0.03, "sum over the atoms from the gas": 0.04}, "gap_eV": {"r²SCAN+rVV10": 5.32, "HSE06-D3(BJ)": 6.09}, "dipole_e_Å": -0.38}, {"state": "the path's start", "is": "a minimum", "energy_eV": -0.35, "lengths_Å": {"Si74–S103": 5.38, "O77–H104": 4.32, "S103–H104": 1.34, "Si74–O77": 1.61}}, {"state": "the saddle", "is": "a saddle", "energy_eV": 1.26, "lengths_Å": {"Si74–S103": 2.36, "O77–H104": 1.14, "S103–H104": 1.73, "Si74–O77": 1.79}, "angles_deg": {"H104–S103–Si74": 61, "O77–Si74–S103": 77, "S103–H104–O77": 131, "Si74–O77–H104": 91}, "imaginary_wavenumber_per_cm": 601, "stiff_vibrations_per_cm": [1711, 2664], "bonded_neighbours_Å": {"Si74": "F100 1.59, F101 1.61, O78 1.68, O77 1.79, S103 2.36", "O77": "H104 1.14, Si69 1.68, Si74 1.79", "S103": "H105 1.34, H104 1.73, Si74 2.36", "H104": "O77 1.14, S103 1.73"}, "bader_charges_e": {"Si74": 3.18, "O77": -1.54, "S103": -0.52, "H104": 0.55, "sum over the atoms from the gas": 0.03}, "gap_eV": {"r²SCAN+rVV10": 5.42, "HSE06-D3(BJ)": 6.17}, "dipole_e_Å": -0.49}, {"state": "the path's end", "is": "a minimum", "energy_eV": 0.29, "lengths_Å": {"Si74–S103": 2.11, "O77–H104": 0.97, "S103–H104": 3.39, "Si74–O77": 3.16}, "stiff_vibrations_per_cm": [2665, 3553], "bonded_neighbours_Å": {"Si74": "F100 1.57, F101 1.59, O78 1.60, S103 2.11", "O77": "H104 0.97, Si69 1.62", "S103": "H105 1.34, Si74 2.11", "H104": "O77 0.97"}, "bader_charges_e": {"Si74": 3.14, "O77": -1.51, "S103": -0.6, "H104": 0.7, "sum over the atoms from the gas": 0.07}, "gap_eV": {"r²SCAN+rVV10": 5.94, "HSE06-D3(BJ)": 6.68}, "dipole_e_Å": -0.18}]}, "structures": {"about": "Positions in Å of the reacting groups and the atoms that hold them, with the vacuum along +z. The minima and saddles are r²SCAN+rVV10's. The slab is periodic in its plane, so two bonded atoms may be printed a cell apart.", "the path's start": "Si69 6.33 -1.01 14.38; Si74 8.05 0.65 16.12; O77 6.89 0.36 15.04; O78 9.49 0.21 15.61; F100 7.74 -0.11 17.46; F101 8.03 2.19 16.46; S103 4.33 4.49 15.53; H104 4.76 4.05 14.34; H105 5.00 5.64 15.43", "the saddle": "Si69 6.31 -1.01 14.39; Si74 8.04 0.98 16.16; O77 6.72 0.47 15.07; O78 9.10 0.02 15.28; F100 8.02 0.13 17.50; F101 8.99 2.28 16.14; S103 6.23 2.29 16.90; H104 5.99 1.18 15.59; H105 6.46 3.34 16.10", "the path's end": "Si69 6.28 -0.83 14.40; Si74 9.04 0.49 17.10; O77 6.72 0.63 14.96; O78 9.55 0.19 15.62; F100 8.16 -0.74 17.55; F101 10.29 0.52 18.07; S103 7.97 2.28 17.40; H104 6.61 1.43 14.42; H105 8.76 2.62 18.43"}, "run_times": ["search for the lowest product with the learned potential PET-MAD and D3(BJ), 2 runs (102 to 105 atoms): 622 to 700 s each on 16 vCPUs (AMD EPYC).", "relaxations with the learned potential PET-MAD and D3(BJ) (102 atoms): 377 s on 8 vCPUs (AMD EPYC).", "search for the step's paths with the learned potential PET-MAD and D3(BJ) (105 atoms): 3,519 s on 16 vCPUs (AMD EPYC).", "starts for a second search with the learned potential PET-MAD and D3(BJ) (105 atoms): 633 s on 8 vCPUs (Intel Xeon).", "searches for saddles and their ends with a learned potential, and not DFT (105 atoms): 187 s on one shared H100.", "single points on a second search's paths with the learned potential PET-MAD and D3(BJ) (105 atoms): 80 s on 4 vCPUs (AMD EPYC).", "first guesses at the step's saddles with the learned potential PET-MAD and D3(BJ) (105 atoms): 601 s on 16 vCPUs (AMD EPYC).", "relaxations with a learned potential, and not DFT (105 atoms): 53 s on one shared H100.", "checks of the proposed structures with the learned potential PET-MAD and D3(BJ) (105 atoms): 28 s on 8 vCPUs (Intel Xeon).", "single points of a molecule or a capped cluster in HSE06-D3(BJ), ωB97M-V, r²SCAN+rVV10, in a triple-zeta basis, in PySCF, 5 runs (3 to 13 atoms): 10 to 76 s each on 8 vCPUs (AMD EPYC, Intel Xeon).", "CCSD(T) of a molecule or a capped cluster in a triple-zeta basis, with MP2 in a quadruple-zeta one, in PySCF, 2 runs (3 to 10 atoms): 8 to 88 s each on 8 vCPUs (Intel Xeon).", "CCSD(T) of a molecule or a capped cluster in a triple-zeta basis, with MP2 in a quadruple-zeta one, in PySCF, 3 runs (13 atoms): 231 to 269 s each on 16 vCPUs (AMD EPYC, Intel Xeon)."]}